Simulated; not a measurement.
{"material": "amorphous Ti₀.₉Si₀.₁O₂ on monolayer WSe₂", "family": "amorphous insulators on monolayer channels", "design": {"channel": "WSe2", "host": "Ti", "guest": "Si", "share": 0.1, "nitrogen": 0}, "what": "one periodic stack of amorphous Ti₀.₉Si₀.₁O₂ and monolayer WSe₂, with two interfaces", "formula": "Ti37W12H8O86Se24Si4", "method": "A stack is periodic, with one perfect trigonal prismatic sheet of 12 formula units between the two faces of a film of the insulator. The film was melted and quenched alone by the learned potential PET-MAD, with every mass set to 25 u, and four hydrogens on each face, which extra anions balance (two H₂O in an oxide). Restraints kept it within 21 Å, the anions apart, and each hydrogen on an anion near its face. That potential, with D3's dispersion, laid the sheet on the film and set the stack's height. Then r²SCAN+rVV10 relaxed its atoms for up to about eight steps at Γ, and r²SCAN at one other k-point lined up the sheet and the film's middle by the potentials at their atoms. The insulator's edges are medians over 6 cells of the glass alone, which PET-MAD quenched and r²SCAN relaxed. They are from PBE0 with 1/ε∞ of exact exchange, in one snapshot of PET-MAD's zero-point and 300 K vibrations. The sheet is cut from the 2H crystal, as r²SCAN+rVV10 relaxes that. Its edges are the free sheet's in HSE06, each moved as spin–orbit coupling moves r²SCAN's. The code is our DFT code, but for the crystal, the spin–orbit shifts and the glass's ε∞, which are VASP's.", "check_against_measurements": {"summary": "This method failed its check, against 20 barriers for holes by photoemission on MoS₂ and WS₂ of one or more layers. A change of insulator was 1.31 eV off (root mean square), where 0.5 was allowed and predicting no change gives 1.28. The values were 1.0 eV off, and the worst, one each of TiO₂ and ZnO, 2.5 eV. Three changes of channel on silica were 0.95 eV off, against 0.57. Six conduction edges by internal photoemission were from 0.4 eV too low to 1.4 eV too high. These figures are from before hydrogen was tethered to the anions in the melt. The channel's gap, which the barrier for electrons subtracts, is unchecked, as are the density, the permittivity and the bonds.", "properties": {}}, "caveats": ["The barriers rest on the dipoles of the film's faces, which the potential and the assumed amount of hydrogen set, and the standard errors leave that out. The potential feels no long-range field, and nothing keeps a film unpolarised. So a stack's barriers are for the film's middle, between faces whose own can differ by 2 eV. An insulator that is grown on a sheet may meet it quite differently, and its screening of the sheet's gap isn't included.", "A stack has a gap if r²SCAN gives it over 0.3 eV at its one k-point. The others are averaged in, and the mean is unsound if they are the majority.", "By our own rule, a cell is partly crystallised if its cations' strongest Bragg peak is over half a perfect crystal's. Glassy ones have 0.15 to 0.4 of it, and some lie between.", "The hybrid's gaps of these glasses can miss those of real films by about 2 eV either way. Silica's is 9.9 eV against a measured 8.9 (Afanas'ev and Stesmans, 2000).", "The quick quench leaves defects in some films, such as molecules of water, or silicon with under four anions."], "this_stack": {"electron_barrier_ev": -0.193, "hole_barrier_ev": 3.431, "r2scan_gap_at_one_k_point_ev": 1.108}, "mean_of_all_stacks": {"electron_barrier_ev": -0.277, "hole_barrier_ev": 3.514, "percent_with_a_gap": 93.75}, "partly_crystallised": false, "strongest_bragg_peak_of_the_cations": 0.184, "closest_pair_across_without_hydrogen": {"atoms": "Se–O", "angstrom": 2.92}, "hydrogens_on_no_anion": 0, "oxygens_with_two_or_more_hydrogens": 1, "silicons_with_under_four_anions": 0, "quench_ps": 14.4, "structure_from_learned_potential": {"lattice_angstrom": [[11.424, 0.0, 0.0], [-5.712, 9.894, 0.0], [0.0, 0.0, 25.55]], "sites_fractional": [["W", 0.1705, 0.6833, 0.0693], ["Se", 0.8373, 0.3487, 0.0036], ["Se", 0.8386, 0.3496, 0.134], ["W", 0.3378, 0.0177, 0.0698], ["Se", 0.0048, 0.6829, 0.0037], ["Se", 0.0031, 0.6817, 0.1337], ["W", 0.1711, 0.1834, 0.068], ["Se", 0.8376, 0.849, 0.0041], ["Se", 0.8383, 0.8502, 0.1344], ["W", 0.3376, 0.5162, 0.069], ["Se", 0.0034, 0.1824, 0.0034], ["Se", 0.0047, 0.1824, 0.1333], ["W", 0.504, 0.8503, 0.0701], ["Se", 0.171, 0.5166, 0.0043], ["Se", 0.1708, 0.5162, 0.1338], ["W", 0.5048, 0.3497, 0.069], ["Se", 0.1714, 0.0157, 0.0038], ["Se", 0.17, 0.0179, 0.1332], ["W", 0.672, 0.6832, 0.0696], ["Se", 0.3387, 0.3506, 0.0035], ["Se", 0.3368, 0.349, 0.1332], ["W", 0.8371, 0.0157, 0.069], ["Se", 0.5054, 0.6837, 0.0052], ["Se", 0.5039, 0.6823, 0.1346], ["W", 0.6711, 0.1833, 0.0694], ["Se", 0.3378, 0.8516, 0.0058], ["Se", 0.3363, 0.8499, 0.135], ["W", 0.8377, 0.5154, 0.0687], ["Se", 0.5043, 0.1827, 0.0042], ["Se", 0.505, 0.1841, 0.1346], ["W", 0.0039, 0.8491, 0.069], ["Se", 0.6713, 0.5166, 0.0039], ["Se", 0.6718, 0.5157, 0.1339], ["W", 0.0038, 0.3492, 0.0688], ["Se", 0.6696, 0.0155, 0.0045], ["Se", 0.6715, 0.0168, 0.1346], ["Ti", 0.0953, 0.676, 0.3567], ["O", 0.0053, 0.2976, 0.8595], ["O", 0.6472, 0.4861, 0.3381], ["Ti", 0.6681, 0.8109, 0.4193], ["O", 0.2392, 0.5558, 0.4922], ["O", 0.6413, 0.6391, 0.4109], ["O", 0.3869, 0.393, 0.7636], ["O", 0.0992, 0.8653, 0.2315], ["Ti", 0.2178, 0.5836, 0.6555], ["Ti", 0.1238, 0.3572, 0.4852], ["O", 0.7943, 0.2528, 0.6011], ["Ti", 0.7547, 0.8574, 0.6702], ["O", 0.1089, 0.9305, 0.5246], ["O", 0.8747, 0.4948, 0.5362], ["O", 0.0551, 0.3346, 0.2453], ["Ti", 0.245, 0.9893, 0.8063], ["O", 0.9422, 0.6624, 0.7469], ["Ti", 0.491, 0.5199, 0.3621], ["O", 0.398, 0.8669, 0.706], ["O", 0.3945, 0.0377, 0.7718], ["O", 0.5906, 0.0858, 0.6605], ["Ti", 0.3571, 0.2575, 0.2752], ["Ti", 0.6965, 0.5948, 0.6296], ["Ti", 0.8575, 0.538, 0.7964], ["O", 0.5163, 0.2446, 0.7126], ["O", 0.1825, 0.7049, 0.4313], ["O", 0.2565, 0.654, 0.3465], ["Ti", 0.2506, 0.3876, 0.7266], ["O", 0.4253, 0.9314, 0.3597], ["Ti", 0.0323, 0.9404, 0.3744], ["Ti", 0.4403, 0.4267, 0.5377], ["Ti", 0.5411, 0.3981, 0.7362], ["Ti", 0.785, 0.5906, 0.3885], ["O", 0.91, 0.4095, 0.7915], ["O", 0.1899, 0.1871, 0.2467], ["O", 0.2502, 0.36, 0.5396], ["O", 0.1104, 0.5159, 0.5879], ["O", 0.1253, 0.9783, 0.7539], ["Ti", 0.2726, 0.5958, 0.4201], ["O", 0.5886, 0.1889, 0.499], ["O", 0.8105, 0.7326, 0.6773], ["Si", 0.0409, 0.4025, 0.8108], ["O", 0.1713, 0.1051, 0.3786], ["O", 0.0326, 0.2361, 0.5954], ["O", 0.6309, 0.8246, 0.7187], ["O", 0.8054, 0.6646, 0.2486], ["O", 0.2686, 0.1212, 0.8518], ["O", 0.9866, 0.9598, 0.3029], ["O", 0.9073, 0.9691, 0.5405], ["O", 0.4526, 0.3234, 0.4855], ["O", 0.4273, 0.8127, 0.5204], ["O", 0.3196, 0.5894, 0.7195], ["Ti", 0.4783, 0.0136, 0.5233], ["Ti", 0.2622, 0.6703, 0.5489], ["Ti", 0.192, 0.9472, 0.588], ["Ti", 0.692, 0.0118, 0.3005], ["O", 0.0096, 0.6262, 0.2923], ["O", 0.5728, 0.5027, 0.6767], ["O", 0.0917, 0.6196, 0.6783], ["O", 0.057, 0.2307, 0.3378], ["O", 0.3499, 0.7029, 0.613], ["O", 0.4801, 0.6081, 0.5375], ["Ti", 0.0213, 0.1291, 0.2802], ["O", 0.5282, 0.2282, 0.4024], ["O", 0.843, 0.6917, 0.492], ["O", 0.9583, 0.3148, 0.5073], ["O", 0.1543, 0.5546, 0.8277], ["O", 0.2092, 0.2208, 0.691], ["Ti", 0.9555, 0.0617, 0.6014], ["Ti", 0.1334, 0.0344, 0.6884], ["Ti", 0.4482, 0.7865, 0.3398], ["O", 0.3999, 0.1321, 0.2951], ["O", 0.2916, 0.0318, 0.6643], ["O", 0.069, 0.8395, 0.6391], ["Ti", 0.9735, 0.7678, 0.2813], ["Ti", 0.4519, 0.7678, 0.7366], ["Ti", 0.569, 0.7861, 0.5477], ["O", 0.8291, 0.5482, 0.6365], ["O", 0.6575, 0.1452, 0.3197], ["O", 0.5344, 0.8762, 0.2768], ["O", 0.6656, 0.7579, 0.6091], ["O", 0.1298, 0.22, 0.4537], ["O", 0.9296, 0.5664, 0.3906], ["Si", 0.6923, 0.0953, 0.6159], ["O", 0.8769, 0.9158, 0.4239], ["O", 0.3399, 0.7161, 0.9109], ["Ti", 0.442, 0.058, 0.6996], ["O", 0.7001, 0.4439, 0.4595], ["O", 0.1181, 0.843, 0.3419], ["O", 0.7655, 0.3986, 0.2529], ["O", 0.224, 0.4203, 0.6531], ["O", 0.0601, 0.8627, 0.4362], ["O", 0.7827, 0.0259, 0.6336], ["O", 0.3539, 0.4698, 0.4111], ["Si", 0.7701, 0.5363, 0.5133], ["O", 0.3734, 0.0206, 0.5722], ["O", 0.8448, 0.0719, 0.2609], ["O", 0.2047, 0.8331, 0.8433], ["O", 0.9081, 0.6222, 0.8595], ["O", 0.1251, 0.418, 0.4134], ["O", 0.4649, 0.7368, 0.4116], ["Ti", 0.9336, 0.3877, 0.5655], ["Ti", 0.9381, 0.8787, 0.4877], ["O", 0.1057, 0.3503, 0.7658], ["O", 0.4857, 0.6344, 0.3203], ["Ti", 0.966, 0.6768, 0.6761], ["O", 0.1777, 0.7669, 0.5436], ["O", 0.6156, 0.0001, 0.565], ["Ti", 0.6806, 0.4914, 0.2646], ["O", 0.3541, 0.9706, 0.4676], ["O", 0.5052, 0.3942, 0.2412], ["Ti", 0.2244, 0.2864, 0.6104], ["O", 0.353, 0.3417, 0.3352], ["O", 0.1445, 0.0892, 0.6032], ["O", 0.6722, 0.9128, 0.3612], ["O", 0.427, 0.7797, 0.8063], ["O", 0.6539, 0.5167, 0.5557], ["O", 0.9523, 0.9873, 0.6709], ["O", 0.8655, 0.7382, 0.3514], ["O", 0.6708, 0.8402, 0.4891], ["Ti", 0.1861, 0.8404, 0.4741], ["Ti", 0.279, 0.7237, 0.8458], ["Ti", 0.1934, 0.2833, 0.3877], ["O", 0.6782, 0.4653, 0.7834], ["Ti", 0.4966, 0.1088, 0.3476], ["O", 0.4053, 0.3451, 0.6004], ["Si", 0.5621, 0.2868, 0.4611], ["H", 0.182, 0.941, 0.2443], ["H", 0.1454, 0.387, 0.2314], ["H", 0.8616, 0.4499, 0.2609], ["H", 0.0572, 0.3782, 0.278], ["H", 0.9579, 0.3099, 0.8881], ["H", 0.3026, 0.2139, 0.8418], ["H", 0.9981, 0.6995, 0.8629], ["H", 0.4229, 0.7153, 0.9158]]}, "structure_after_r2scan": {"lattice_angstrom": [[11.424, 0.0, 0.0], [-5.712, 9.894, 0.0], [0.0, 0.0, 25.55]], "sites_fractional": [["W", 0.1723, 0.6858, 0.0679], ["Se", 0.8388, 0.3508, 0.0021], ["Se", 0.8399, 0.3515, 0.1332], ["W", 0.3398, 0.0196, 0.0681], ["Se", 0.0062, 0.6849, 0.002], ["Se", 0.0048, 0.6842, 0.133], ["W", 0.1722, 0.1859, 0.0665], ["Se", 0.8387, 0.8511, 0.0024], ["Se", 0.8401, 0.8522, 0.1337], ["W", 0.3392, 0.5182, 0.0676], ["Se", 0.0039, 0.1841, 0.0018], ["Se", 0.0058, 0.1838, 0.1326], ["W", 0.5048, 0.8521, 0.0685], ["Se", 0.1712, 0.5178, 0.0028], ["Se", 0.1727, 0.5184, 0.1328], ["W", 0.5052, 0.3516, 0.0679], ["Se", 0.1727, 0.0179, 0.0019], ["Se", 0.1725, 0.0205, 0.1315], ["W", 0.6733, 0.6856, 0.0684], ["Se", 0.3399, 0.3527, 0.0017], ["Se", 0.3373, 0.351, 0.1326], ["W", 0.8383, 0.0174, 0.0678], ["Se", 0.5071, 0.6861, 0.0034], ["Se", 0.5054, 0.6847, 0.1336], ["W", 0.6724, 0.1853, 0.0681], ["Se", 0.339, 0.8539, 0.0033], ["Se", 0.3381, 0.8524, 0.134], ["W", 0.8397, 0.5178, 0.0675], ["Se", 0.506, 0.1855, 0.0025], ["Se", 0.506, 0.1858, 0.1337], ["W", 0.0053, 0.8511, 0.0676], ["Se", 0.6725, 0.5186, 0.0027], ["Se", 0.6731, 0.5176, 0.133], ["W", 0.005, 0.3506, 0.0677], ["Se", 0.6712, 0.0178, 0.0028], ["Se", 0.6722, 0.0185, 0.1336], ["Ti", 0.0936, 0.6759, 0.355], ["O", 0.0131, 0.3023, 0.8581], ["O", 0.6464, 0.4859, 0.3369], ["Ti", 0.6664, 0.8078, 0.4197], ["O", 0.2424, 0.5574, 0.492], ["O", 0.6398, 0.6358, 0.4115], ["O", 0.3876, 0.3939, 0.7635], ["O", 0.0871, 0.872, 0.2312], ["Ti", 0.2214, 0.5853, 0.6561], ["Ti", 0.1259, 0.3597, 0.4855], ["O", 0.7955, 0.2516, 0.6021], ["Ti", 0.7545, 0.8563, 0.6712], ["O", 0.1085, 0.9303, 0.5258], ["O", 0.8767, 0.4956, 0.5374], ["O", 0.0682, 0.3347, 0.2468], ["Ti", 0.2442, 0.9866, 0.8072], ["O", 0.9434, 0.6597, 0.7481], ["Ti", 0.4891, 0.5175, 0.3618], ["O", 0.3951, 0.8622, 0.7052], ["O", 0.3945, 0.033, 0.7729], ["O", 0.5918, 0.0863, 0.6627], ["Ti", 0.3568, 0.2534, 0.2758], ["Ti", 0.6976, 0.5943, 0.6309], ["Ti", 0.8558, 0.532, 0.7965], ["O", 0.5101, 0.2416, 0.7133], ["O", 0.1823, 0.7059, 0.4324], ["O", 0.2575, 0.6569, 0.3472], ["Ti", 0.2511, 0.3863, 0.726], ["O", 0.4281, 0.9322, 0.3622], ["Ti", 0.0299, 0.9397, 0.3752], ["Ti", 0.4393, 0.4251, 0.5387], ["Ti", 0.5402, 0.3975, 0.7363], ["Ti", 0.7822, 0.5884, 0.3869], ["O", 0.9044, 0.4013, 0.7895], ["O", 0.1869, 0.1708, 0.2485], ["O", 0.2509, 0.3607, 0.5404], ["O", 0.1125, 0.5149, 0.5881], ["O", 0.124, 0.9749, 0.7546], ["Ti", 0.2737, 0.5979, 0.4193], ["O", 0.5905, 0.1909, 0.501], ["O", 0.8115, 0.7315, 0.6785], ["Si", 0.0396, 0.4009, 0.8084], ["O", 0.1694, 0.1048, 0.3797], ["O", 0.0343, 0.2357, 0.5976], ["O", 0.6306, 0.8231, 0.7199], ["O", 0.7994, 0.6643, 0.2509], ["O", 0.2669, 0.1165, 0.853], ["O", 0.9829, 0.9601, 0.3049], ["O", 0.9046, 0.9673, 0.5416], ["O", 0.4526, 0.3227, 0.4861], ["O", 0.4282, 0.8133, 0.5209], ["O", 0.3212, 0.5895, 0.7198], ["Ti", 0.4793, 0.0148, 0.5243], ["Ti", 0.2625, 0.6693, 0.5492], ["Ti", 0.1925, 0.9459, 0.5888], ["Ti", 0.694, 0.0123, 0.3006], ["O", 0.0118, 0.6311, 0.2907], ["O", 0.5699, 0.5015, 0.6765], ["O", 0.0936, 0.6205, 0.6778], ["O", 0.0549, 0.2305, 0.3391], ["O", 0.3523, 0.7038, 0.613], ["O", 0.4801, 0.6075, 0.5397], ["Ti", 0.0224, 0.1313, 0.2809], ["O", 0.5327, 0.2298, 0.4038], ["O", 0.844, 0.6931, 0.4952], ["O", 0.9598, 0.3144, 0.5086], ["O", 0.1525, 0.5568, 0.8208], ["O", 0.2092, 0.2196, 0.6903], ["Ti", 0.9557, 0.0604, 0.6025], ["Ti", 0.1335, 0.0312, 0.6894], ["Ti", 0.4513, 0.7899, 0.3395], ["O", 0.4091, 0.1365, 0.2974], ["O", 0.2913, 0.0291, 0.6649], ["O", 0.0693, 0.8393, 0.6404], ["Ti", 0.9703, 0.7712, 0.2814], ["Ti", 0.4517, 0.767, 0.7377], ["Ti", 0.5685, 0.7863, 0.5486], ["O", 0.8291, 0.5459, 0.6382], ["O", 0.6642, 0.1468, 0.3224], ["O", 0.5341, 0.8782, 0.277], ["O", 0.6673, 0.7584, 0.6105], ["O", 0.1319, 0.2221, 0.4546], ["O", 0.93, 0.569, 0.3903], ["Si", 0.693, 0.095, 0.6179], ["O", 0.8744, 0.9126, 0.4251], ["O", 0.3258, 0.7015, 0.9098], ["Ti", 0.4402, 0.0548, 0.701], ["O", 0.7022, 0.4453, 0.4609], ["O", 0.1142, 0.8424, 0.3431], ["O", 0.7665, 0.3996, 0.2539], ["O", 0.2316, 0.4235, 0.6526], ["O", 0.061, 0.8655, 0.4376], ["O", 0.7841, 0.0266, 0.6357], ["O", 0.3536, 0.4696, 0.4114], ["Si", 0.7712, 0.5367, 0.5148], ["O", 0.3749, 0.0235, 0.5731], ["O", 0.8457, 0.0717, 0.2614], ["O", 0.2005, 0.8297, 0.8428], ["O", 0.9053, 0.6103, 0.8602], ["O", 0.1262, 0.419, 0.4137], ["O", 0.465, 0.7348, 0.4124], ["Ti", 0.9348, 0.3876, 0.5665], ["Ti", 0.9386, 0.8788, 0.4889], ["O", 0.1023, 0.3472, 0.7627], ["O", 0.4845, 0.6339, 0.3209], ["Ti", 0.9658, 0.6756, 0.6775], ["O", 0.1789, 0.7673, 0.5445], ["O", 0.6146, 0.999, 0.5673], ["Ti", 0.6778, 0.4898, 0.2624], ["O", 0.3562, 0.9711, 0.4686], ["O", 0.4993, 0.3914, 0.2417], ["Ti", 0.2246, 0.2843, 0.6113], ["O", 0.3512, 0.3399, 0.3356], ["O", 0.1443, 0.0873, 0.6035], ["O", 0.6699, 0.9094, 0.3609], ["O", 0.4275, 0.7825, 0.8066], ["O", 0.6544, 0.5155, 0.5571], ["O", 0.953, 0.9852, 0.6715], ["O", 0.8617, 0.739, 0.3516], ["O", 0.6679, 0.8378, 0.4896], ["Ti", 0.1873, 0.8407, 0.4744], ["Ti", 0.2757, 0.7209, 0.845], ["Ti", 0.1931, 0.2837, 0.3877], ["O", 0.6765, 0.4632, 0.7833], ["Ti", 0.5028, 0.1103, 0.3492], ["O", 0.405, 0.3402, 0.6005], ["Si", 0.5644, 0.2883, 0.4625], ["H", 0.1387, 0.9701, 0.2324], ["H", 0.1256, 0.3784, 0.2169], ["H", 0.864, 0.4532, 0.2595], ["H", 0.0895, 0.4043, 0.2726], ["H", 0.9592, 0.3043, 0.8865], ["H", 0.3142, 0.2133, 0.849], ["H", 0.9917, 0.6922, 0.8651], ["H", 0.4056, 0.696, 0.9178]]}, "definitions": "The barrier for holes is the channel's valence edge less the insulator's, and that for electrons is the insulator's conduction edge less the channel's. By our own rule, the glass's valence edge passes over one filled level for every 20 anions, which in oxides usually puts it 0.2 to 0.7 eV under the highest, and with nitrogen can put it further. Its conduction edge passes over up to as many empty levels that are spread over fewer than ten atoms.", "run_times": ["r²SCAN and HSE06 on the channel in our DFT code, 2 runs (3 to 12 atoms): 24 to 45 s each on 16 vCPUs (AMD EPYC, Intel Xeon).", "melt, quench and vibrations of the glass with PET-MAD, 6 runs (108 atoms): 3,238 to 3,544 s each on 4 vCPUs (AMD EPYC).", "r²SCAN relaxation of the glass in our DFT code, 6 runs (108 atoms): 211 to 749 s each on 16 vCPUs (AMD EPYC, Intel Xeon).", "levels of the glass in our DFT code, once with HSE06 and twice with dielectric-dependent PBE0, 6 runs (108 atoms): 334 to 877 s each on 16 vCPUs (AMD EPYC, Intel Xeon).", "melt and quench of the film with PET-MAD, 16 runs (135 atoms): 866 to 2,298 s each on 4 vCPUs (AMD EPYC, Intel Xeon).", "relaxation of the sheet on the film with PET-MAD and D3, 16 runs (171 atoms): 312 to 675 s each on 4 vCPUs (AMD EPYC, Intel Xeon).", "r²SCAN+rVV10 relaxation of the stack in our DFT code, 16 runs (171 atoms): 94 to 310 s each on 16 vCPUs (AMD EPYC, Intel Xeon)."]}